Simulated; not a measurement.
{"formula": "Cr2CoRh", "space_group": "Pmmm", "property": "magnetocrystalline anisotropy and orbital moments", "method": {"name": "r²SCAN with spin–orbit coupling, in the projected form, by second variation, summed by tetrahedra, without the spins' canting", "program": "dft", "known_error": "On 20 ferromagnetic metals in our tests, given their measured structures and orders, it had the measured easy direction for 16 and the anisotropy constant within a factor of two for 10, but another order can reverse its sign. r²SCAN has no unique form for spins that can tilt. On 60 random magnets with small cells, in the DFT code but with smearing, older PAW data and coarser k-meshes, the spin–orbit part in its multicollinear form, which we trust less, differed from the projected form's by a median of 21%, and had the other sign for 6."}, "notes": ["The anisotropy is for 0 K, and includes the dipolar energy. We haven't tested the orbital moments against measurements.", "The remaining notes are on the crystal's structure and ground state.", "r²SCAN puts the magnetic metals Cr, Fe and Co too low in energy beside many of their compounds, so one that has been made can seem unstable, most of all where that element is among its competing phases.", "r²SCAN can give a metal moments that are too large, or that the real one lacks, and can choose the wrong order.", "r²SCAN's large moments on Cr made several metals' volumes over 5% too large in our tests."], "caution": "The crystal's structure or ground state is in some doubt; see the notes after the results.", "values": {"anisotropy_constant_MJ_per_m3": 1.01, "anisotropy_energy_meV_per_magnetic_atom": 0.11, "easy_axis": "[1 0 −0.20]", "hard_axis": "[0.79 0 1]", "direction_is_clear_of_the_k_point_error": true, "orbital_moments_μB": {"spins along [1 0 −0.20]": {"Cr": -0.002, "Co": 0.066, "Rh": 0.006}, "spins along b": {"Cr": -0.005, "Co": 0.075, "Rh": 0.019}}}, "structure": {"cell": {"a": 2.718, "b": 3.544, "c": 5.371}, "sites": [["Cr", "2q", 0, 0, 0.2393], ["Co", "1f", 0.5, 0.5, 0], ["Rh", "1h", 0.5, 0.5, 0.5]], "relaxed_in": "r²SCAN", "starting_structure": "a calculated one from the Alexandria database"}, "ground_state": {"method": "r²SCAN", "program": "dft", "energy_above_hull_meV_per_atom": 122, "magnetic_order": "antiferromagnetic"}, "notes_on_the_results": {"notes": ["In the calculated order, spins are opposed in all of the Cr–Cr pairs at 2.57 Å and in half of the Co–Cr pairs at 2.58 Å. The real crystal's pattern can be another.", "Spin–orbit coupling is added to the collinear state by second variation. In r²SCAN the spin moments within atomic spheres are Cr ±2.75, Co ±1.61, Rh ±0.07 μB. The magnetic atoms are taken to be those of Cr and Co.", "The easiest direction is [1 0 −0.20]. Spins along b cost 0.108 meV per magnetic atom more, and along [0.79 0 1], the hardest, 0.236. The barrier between the first two is K = 1.01 MJ/m³, to within about 0.04 from the k-points and how they are summed. The order has less symmetry than the crystal, and these directions are for one of its domains.", "In meV per magnetic atom, the energy along b less that along [1 0 −0.20] is made of +0.166 from spin–orbit coupling in second variation with smearing, +0.002 from removing the smearing and −0.060 from the dipolar fields between the atoms (without a sample's shape). Half the change in each element's spin–orbit energy is Cr −0.001, Co −0.015, Rh +0.178. That splits what two elements cause together equally between them, and would add up to the first part if second order were exact.", "Orbital moments are means over a site's atoms, projected on orthogonalised (Löwdin) atomic orbitals, in second variation, and positive where parallel to the atom's spin.", "The dipolar part is summed over the spin density of the run without spin–orbit coupling. It leaves out each atom's field on itself, taking an atom to be all the points that lie nearest to it. With touching spheres as the atoms, it would be −0.061 meV per magnetic atom, in place of −0.060.", "In its projected form, r²SCAN sees the spin density only along the direction that is being tested, so a tilt of the spins away from that direction has no exchange field. Symmetry lets the spins cant when they lie along some of these directions. The projected form leaves out the energy of that canting, which can exceed the whole anisotropy, and reverse its sign.", "The finest k-mesh has 3,584 points. The directions' energies are summed on it by tetrahedra, which have no smearing but converge more slowly with the k-mesh. The density, the spin and orbital moments and the elements' shares have a Gaussian smearing of 0.1 eV. The PAW data and the cutoff, of 561 eV, are the defaults of the DFT code.", "The remaining notes are on the crystal's structure and ground state.", "In its magnetic order, a distortion strains the crystal by up to 1.3% and shifts atoms by up to 0.03 Å, which is averaged out in the structure that is given."]}, "run_times": {"this_property": ["r²SCAN single point (8 atoms, 448 k-points, spin-polarised): 32 s on 8 vCPUs (Intel Xeon).", "NumPy and SciPy, dipolar sum over the spin density: 3 s on 8 vCPUs (Intel Xeon).", "r²SCAN single point with force-theorem magnetic anisotropy, continued from the converged state (8 atoms, 448 k-points, 3,584-point k-mesh for the non-self-consistent bands, spin-polarised): 8.2 min on 8 vCPUs (Intel Xeon).", "Together these used 70 vCPU-minutes."]}}